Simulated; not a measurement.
{"formula": "MoO3", "space_group": "Cmcm", "property": "relaxed structure and formation energy", "method": {"name": "r²SCAN", "program": "dft", "known_error": "On oxides and halides in our tests, it missed measured formation enthalpies by 0.07 eV per atom and volumes by 1% on average. Its competing phases and elements may have used any of our builds. Put on one zero, their energies agreed within 0.13 meV per atom in nine of ten, but about one magnetic run in fifty ended in another state."}, "notes": ["A learned potential took the relaxation's first steps, and DFT finished it. No distortion of lower symmetry was looked for, except any that an order of spins or orbitals brings, so the crystal may be unstable against one.", "The hull is built from a list of measured and predicted phases of these elements, in the same method. Most of those were relaxed by a learned potential and then loosely by DFT, which in a few left the potential's cell as it was.", "In our tests the cohesive energies of 22 transition metals missed by 0.4 eV per atom on average, and a compound carries its elements' errors in proportion.", "A label such as O1 counts that element's sites, in the structure's order.", "A crystal with this formula and space group has been made, but this one began from another, predicted structure, and needn't have the same arrangement of atoms.", "The formation energy is relative to bcc Mo and O₂ molecules.", "The gap in r²SCAN is typically 20 to 30% too narrow, by our tests."], "values": {"formation_energy_eV_per_atom": -2.064, "energy_above_hull_meV_per_atom": 5, "cohesive_energy_eV_per_atom": 5.6, "band_gap_eV": 1.87, "gap_is_direct": false, "least_direct_gap_eV": 1.95, "density_g_per_cm3": 4.18, "volume_Å3_per_atom": 14.29, "magnetic_order": "none", "dimensions_of_bonding": 3, "is_polar": false, "nearest_neighbours_Å": {"Mo–O": 1.73}, "neighbours": {"Mo": "6 O (2 at 1.73, 2 at 1.88 and 2 at 2.26 Å) [MoO₆ octahedron, uneven bonds, angles 79 to 103°]", "O1": "2 Mo at 1.88 Å (180° apart)", "O2": "2 Mo at 1.73 and 2.26 Å (168° apart)"}, "shortest_distances_of_other_pairs_Å": {"Mo–Mo": 3.76}, "lowest_mixture_of_other_formulas": [{"formula": "Mo9O26", "space_group": "P2/c", "share_of_atoms": 0.972, "formation_energy_eV_per_atom": -2.093, "structure_is_from": "the Materials Project"}, {"formula": "O2", "space_group": "C2/m", "share_of_atoms": 0.028, "formation_energy_eV_per_atom": -0.028, "structure_is_from": "the Materials Project"}], "energy_above_that_mixture_meV_per_atom": -28}, "measured": ["Measured on MoO3 (orthorhombic alpha-MoO3, Pnma): band gap 3.2 eV.", "Measured on MoO3 (rhombic, Pnma): cohesive energy 5.5367 eV per atom (0 K).", "Measured on MoO3 (Pnma): density 4.7 g/cm³ (given as relative density).", "Measured on MoO3 (Pnma): density 4.7 g/cm³ (298 K).", "Measured on MoO3 (molybdite, Pnma): formation enthalpy -745.2 kJ/mol, or -1.931 eV/atom (298 K).", "Measured on MoO3 (Pnma): formation enthalpy -745.3 kJ/mol (298 K, Kubaschewski thermochemical tables).", "Measured on MoO3 (Pnma): formation enthalpy -755.3 kJ/mol (298 K).", "Measured on MoO3 (Pnma): optical gap 3.05 eV (direct edge, optical spectra).", "Measured on MoO3 (orthorhombic alpha-MoO3, Pnma): smallest direct gap 3.2 eV (nanostructure, diffuse reflectance spectroscopy).", "Measured on MoO3 (Pnma): volume 12.68 Å³/atom (293 K, diffraction).", "Measured on MoO3 (Pnma): volume 12.69 Å³/atom (diffraction)."], "structure": {"cell": {"a": 5.577, "b": 5.627, "c": 7.285}, "sites": [["Mo", "4c", 0, 0.0843, 0.25], ["O", "4a", 0, 0, 0], ["O", "8g", 0.2414, 0.2761, 0.25]], "relaxed_in": "r²SCAN", "before_relaxation": {"source": "a guess, made by putting other elements into another crystal's structure, and relaxing or resizing it with learned potentials", "space_group": "Cmcm", "cell": {"a": 5.593, "b": 5.649, "c": 7.263}, "sites": [["Mo", "4c", 0, 0.0876, 0.25], ["O", "4a", 0, 0, 0], ["O", "8g", 0.2406, 0.2783, 0.25]]}}, "notes_on_the_results": {"notes": ["Through its 6 O, Mo shares corners with 6 Mo (Mo–O–Mo 168 to 180°).", "The crystal lies 5 meV per atom above another structure of this formula, one built by analogy with a form of WO₃, in space group P-1. That structure has a formation energy of −2.069 eV per atom and 13.3 Å³ per atom, and is listed with 32 atoms in its primitive cell. On its own mesh of k-points, that structure's gap is 2.1 eV in r²SCAN.", "The relaxed crystal is itself among the listed phases, and the Materials Project or the COD lists a sample in its space group.", "No moments survive from a start with parallel spins.", "The band gap is indirect, from the zone-boundary point k = (0, 1, 0) to Γ. The least direct gap lies at the zone-boundary point k = (0.5, 0.5, 0). Here k is in the reciprocal axes of the conventional cell."]}, "run_times": {"relaxation_and_ground_state": ["The learned potential PET-MAD, first guess at the structure, which DFT may not use (8 atoms): 10 s on 4 vCPUs (Intel Xeon).", "r²SCAN single point, 2 runs (8 atoms): 6 s (72 k-points, spin-polarised) and 9 s (392 k-points) on 4 vCPUs (AMD EPYC).", "r²SCAN relaxation (8 atoms, 72 k-points, 7 steps): 7 s on 4 vCPUs (AMD EPYC).", "r²SCAN single point with band energies, 2 runs (8 atoms, 72 k-points): 5 s (bands at 24 k-points) and 6 s (bands at 107 k-points) on 4 vCPUs (AMD EPYC).", "Together these used 2.9 vCPU-minutes."]}}